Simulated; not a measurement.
{"material": "amorphous Ge₃₇S₅₀Se₁₃", "nominal_atomic_percent": {"Ge": 37.0, "S": 50.0, "Se": 13.0}, "how_its_cells_were_made": "A learned potential (a NEP) cooled 6 melts of about 100 atoms (starting temperature 1200 K) at 0.7 K/ps, under 0.3 GPa, and another, PET-MAD, annealed them. VASP, in r²SCAN+rVV10 without spin, then relaxed each glass's atoms and volume at 0 K. The melts were cooled under a load, which was chosen to bring six trial glasses near their measured densities. So fast a quench leaves more disorder than a real glass has, and the composition may really crystallise or unmix.", "cell": "Number 5 of 6. One cell's values scatter about the glass's.", "atoms_in_the_cell": {"Ge": 37, "S": 50, "Se": 13}, "structure": {"method": "A learned potential's quench, last relaxed in r²SCAN+rVV10 by our DFT code.", "cubic_cell_side_angstrom": 13.803, "positions_angstrom": {"Ge": [[2.71, 2.74, 0.47], [12.35, 11.33, 1.78], [9.72, 0.41, 8.96], [5.53, 6.53, 11.14], [10.64, 4.37, 9.82], [6.93, 8.44, 1.18], [8.23, 2.2, 7.74], [9.47, 8.01, 7.8], [4.19, 7.88, 5.15], [7.25, 9.44, 5.32], [3.14, 0.59, 10.12], [8.11, 3.31, 1.92], [9.89, 8.41, 2.99], [11.54, 7.13, 10.45], [2.17, 4.67, 5.51], [11.9, 12.09, 7.15], [4.55, 11.15, 3.86], [13.43, 0.6, 0.52], [12.58, 4.18, 12.92], [0.21, 2.61, 9.21], [13.68, 8.4, 2.56], [1.33, 12.59, 8.37], [5.85, 4.45, 0.23], [5.77, 2.05, 10.71], [12.86, 3.03, 5.66], [0.77, 6.06, 0.34], [6.63, 9.85, 11.78], [13.31, 9.78, 9.17], [10.0, 0.14, 1.16], [7.47, 13.18, 12.13], [11.34, 8.72, 6.36], [3.56, 6.35, 8.14], [8.46, 4.52, 8.68], [4.72, 11.86, 0.23], [2.46, 13.54, 2.27], [4.36, 3.04, 7.61], [10.05, 2.92, 4.7]], "S": [[0.27, 1.87, 7.03], [10.73, 0.11, 6.9], [3.02, 2.89, 9.35], [11.02, 7.33, 4.6], [8.17, 9.1, 13.14], [1.26, 8.19, 0.63], [6.27, 8.36, 10.13], [3.35, 9.3, 3.64], [3.82, 1.44, 1.91], [6.04, 1.58, 8.15], [1.12, 1.71, 13.01], [3.83, 8.4, 7.29], [0.68, 5.28, 12.09], [7.96, 1.36, 11.32], [6.36, 7.51, 4.7], [4.61, 10.06, 12.72], [5.52, 13.7, 13.07], [10.99, 4.08, 6.37], [7.25, 11.61, 10.54], [1.51, 10.65, 9.49], [10.68, 5.55, 11.83], [8.39, 6.13, 7.17], [5.83, 11.13, 5.66], [4.33, 3.34, 12.76], [1.61, 5.49, 7.49], [3.38, 13.26, 8.05], [11.83, 1.71, 4.18], [12.11, 5.75, 8.8], [8.0, 3.99, 13.6], [12.59, 5.47, 1.09], [3.18, 6.17, 4.18], [2.55, 11.98, 0.67], [8.73, 7.01, 1.79], [7.98, 9.63, 7.4], [0.23, 12.23, 6.49], [0.4, 0.51, 2.6], [0.64, 0.28, 9.96], [11.67, 11.29, 9.21], [8.17, 1.07, 2.1], [9.68, 8.28, 9.99], [0.27, 4.42, 4.4], [9.75, 4.31, 3.0], [11.46, 1.7, 0.45], [8.57, 10.11, 3.61], [13.38, 8.51, 7.3], [11.0, 10.77, 5.6], [5.42, 6.61, 13.41], [10.85, 12.64, 2.79], [5.25, 5.1, 7.41], [0.21, 10.74, 3.04]], "Se": [[9.26, 12.32, 13.4], [3.28, 6.37, 10.48], [3.11, 12.92, 4.45], [13.24, 8.54, 11.2], [6.07, 11.7, 2.14], [11.42, 9.16, 1.22], [7.96, 2.06, 5.37], [6.95, 4.59, 10.64], [2.39, 4.74, 1.6], [5.93, 4.1, 2.55], [3.45, 2.65, 5.48], [13.0, 12.24, 13.45], [11.38, 2.16, 10.08]]}}, "density": {"method": "The volume that VASP's r²SCAN+rVV10 gave after the learned potential's quench.", "known_error": "It was about 4% under the measured density in 32 chalcogenide glasses and films.", "g_per_cm3": 3.36}, "thermal_conductivity": {"method": "Calculated by the harmonic theory of Allen and Feldman, in r²SCAN+rVV10 without spin, by our plane-wave PAW DFT code. That relaxed the cell's atoms again at its volume, to 0.003 eV/Å, and found its force constants by perturbation theory, at 300 eV and Γ. They were interpolated to 4×4×4 wavevectors, with the long-ranged forces of the Born charges. A mode's diffusivity sums its couplings to the others by the heat flux, and we gave that sum's delta function a Gaussian's standard deviation of 0.55 meV, which is four spacings of the lower half of the modes. The modes have Bose–Einstein statistics, and the structure is frozen at every temperature. Anharmonicity, the long free paths of sound waves, any electrons' heat and a film's interfaces are left out.", "known_error": "It usually reads low, and it failed its check on changes. For about 35 chalcogenide glasses and films at room temperature, it gave a median of about 0.75 of the measured value, and 0.6 to 1.15 for eight in ten. Most bulk selenides read about 0.7, as did Ge₂Sb₂Te₅, the best-measured film, while one laboratory's films and two Te-rich glasses mostly read high. It followed the changes among bulk Ge–Ga–Se glasses, but among like tellurides it did worse than assuming none. Other temperatures are unchecked, and many such glasses soften or crystallise below 600 K.", "at_300_k_w_per_m_k": 0.227, "along_x_y_and_z_at_300_k_w_per_m_k": [0.248, 0.258, 0.177], "by_temperature_w_per_m_k": {"100 K": 0.184, "150 K": 0.206, "200 K": 0.217, "250 K": 0.224, "300 K": 0.227, "400 K": 0.232, "500 K": 0.234, "600 K": 0.235}}, "dielectric_response": {"method": "Perturbation theory in r²SCAN+rVV10 by our DFT code, on one shifted k-point, with the ions' part from the harmonic modes at Γ. One soft mode can dominate that part in a cell.", "known_error": "These weren't checked against measurements, and defect levels in a quenched cell's gap can inflate them. In 99 chalcogenide cells the electronic constant was a median 6% above that of a method in VASP, and the static one 9%.", "electronic_dielectric_constant": 5.87, "static_dielectric_constant": 9.76, "mean_born_charges_e": {"Ge": 2.5, "S": -1.53, "Se": -1.23}}, "run_times": ["r²SCAN+rVV10 relaxation, perturbation theory with a field and Allen–Feldman sums in our DFT code (100 atoms): 845 s on 16 vCPUs (AMD EPYC)."]}